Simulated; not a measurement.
{"formula": "La6In2Ge", "space_group": "P-62m", "property": "electric field gradients and quadrupole couplings", "method": {"name": "r²SCAN", "program": "dft", "known_error": "In our tests on 74 crystals, none a known magnet or with a U, 83 quadrupole couplings lay typically 10% from the measured ones, but small ones can be far off, and in four salts with nearly degenerate d orbitals Fe's Mössbauer splittings were mostly 1.6 to 3 times too large."}, "notes": ["The gradients are for atoms at rest. Vzz is the tensor's principal value of largest size. A coupling is the size of eQVzz/h, for the isotope's tabulated quadrupole moment Q (Stone, IAEA, INDC(NDS)-0833, 2021). A site's number counts its element's sites in the structure's order.", "Spin–orbit coupling is left out, which can move the gradients at and beside In. In our tests it moved some heavy elements' by next to nothing, and Bi's in Bi₂Se₃ by over half.", "The gradients are those of the magnetic state, whose order, uneven filling of the orbitals or slight distortion can give a site a gradient or an asymmetry that the structure's symmetry forbids. Where it makes a site's atoms differ, the largest is given. An NQR line leaves out the hyperfine field of that order, which would split it.", "The remaining notes are on the crystal's structure and ground state.", "r²SCAN can give a metal moments that are too large, or that the real one lacks, and can choose the wrong order."], "caution": "Some of these results are doubtful; see the notes after them.", "structure": {"cell": {"a": 8.71, "c": 4.565}, "sites": [["La", "3f", 0.2538, 0, 0], ["La", "3g", 0.6025, 0, 0.5], ["In", "2c", "1/3", "2/3", 0], ["Ge", "1b", 0, 0, 0.5]], "relaxed_in": "r²SCAN", "starting_structure": "a calculated one from the Alexandria database"}, "values": {"sites": {"La1": {"Vzz_1e21_V_per_m2": 6.11, "asymmetry": 0.39, "isotope": "139La", "quadrupole_coupling_size_MHz": 30.5, "highest_NQR_line_MHz": 6.42}, "La2": {"Vzz_1e21_V_per_m2": 8.79, "asymmetry": 0.49, "isotope": "139La", "quadrupole_coupling_size_MHz": 43.8, "highest_NQR_line_MHz": 9.15}, "In": {"Vzz_1e21_V_per_m2": 6.01, "asymmetry": 0.0, "Vzz_axis": "along c", "isotope": "115In", "quadrupole_coupling_size_MHz": 112, "highest_NQR_line_MHz": 18.7}, "Ge": {"Vzz_1e21_V_per_m2": -3.32, "asymmetry": 0.0, "isotope": "73Ge", "quadrupole_coupling_size_MHz": 15.7, "highest_NQR_line_MHz": 2.62}}}, "ground_state": {"method": "r²SCAN", "program": "dft", "energy_above_hull_meV_per_atom": 11, "magnetic_order": "ferromagnetic"}, "notes_on_the_results": {"notes": ["By Löwdin's projections, In's p orbital along the axis of Vzz holds 0.79 electrons, and the two across it 0.82 each on average. These counts move charge from anions to cations, so they compare only between sites with like neighbours, and to about 0.03 electron. In our tests an imbalance of under 0.2 electron followed the gradient poorly.", "At La1, La2 and Ge, a coarser mesh of k-points may change the gradient by up to a quarter, or by 0.04 × 10²¹ V/m² where it is small."]}, "run_times": {"this_property": ["r²SCAN single point with electric field gradients, 2 runs (9 atoms, spin-polarised): 70 s (896 k-points) and 3.1 min (1,800 k-points) on 16 vCPUs (AMD EPYC).", "r²SCAN single point (9 atoms, 432 k-points, spin-polarised): 63 s on 16 vCPUs (AMD EPYC).", "Together these used 85 vCPU-minutes."]}}